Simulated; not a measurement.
{"formula": "BaPdSn2", "space_group": "R-3m", "property": "relaxed structure and formation energy", "method": {"name": "r²SCAN", "program": "dft", "known_error": "On alloys and other crystals with few anions or none in our tests, it missed measured formation enthalpies by 0.05 eV per atom and volumes by 1.5% on average. Its competing phases and elements may have used any of our builds. Put on one zero, their energies agreed within 0.13 meV per atom in nine of ten, but about one magnetic run in fifty ended in another state."}, "notes": ["A learned potential took the relaxation's first steps, and DFT finished it. No distortion of lower symmetry was looked for, except any that an order of spins or orbitals brings, so the crystal may be unstable against one.", "The values with spin–orbit coupling rest on a further run, with no atom moved. All the others leave it out.", "The hull is built from a list of measured and predicted phases of these elements, in the same method. Most of those were relaxed by a learned potential and then loosely by DFT, which in a few left the potential's cell as it was.", "In our tests the cohesive energies of 22 transition metals missed by 0.4 eV per atom on average, and a compound carries its elements' errors in proportion.", "The states at the Fermi level are averaged over about 0.1 eV.", "The formation energy is relative to bcc Ba, fcc Pd (ferromagnetic in r²SCAN, unlike the real metal; the moments lower that metal by about 10 meV per Pd atom) and grey Sn.", "r²SCAN puts grey tin, the reference for Sn, about 0.1 eV per atom too far below white tin, the metal (against the real difference in Mehl et al., arXiv:2010.07168). So a metal's formation energy can be about 0.1 eV too high for each Sn atom, as our fit to measured intermetallics also finds, with a wide scatter. That changes its energy above the hull only where elemental Sn is a competing phase."], "structure": {"cell": {"a": 4.579, "c": 19.005}, "sites": [["Ba", "3a", 0, 0, 0], ["Pd", "3b", 0, 0, 0.5], ["Sn", "6c", 0, 0, 0.211]], "relaxed_in": "r²SCAN", "before_relaxation": {"source": "a calculated one from the Alexandria database", "space_group": "R-3m", "cell": {"a": 4.601, "c": 19.134}, "sites": [["Ba", "3a", 0, 0, 0], ["Pd", "3b", 0, 0, 0.5], ["Sn", "6c", 0, 0, 0.2123]]}}, "values": {"formation_energy_eV_per_atom": -0.738, "energy_above_hull_meV_per_atom": 11, "cohesive_energy_eV_per_atom": 3.9, "band_gap_eV": 0.0, "states_at_fermi_level_per_eV_per_atom": 0.36, "unenhanced_sommerfeld_coefficient_mJ_per_K2_per_mol_of_atoms": 0.84, "density_g_per_cm3": 6.94, "volume_Å3_per_atom": 28.76, "magnetic_order": "none", "formation_energy_with_spin_orbit_eV_per_atom": -0.735, "band_gap_with_spin_orbit_eV": 0.0, "states_at_fermi_level_with_spin_orbit_per_eV_per_atom": 0.36, "dimensions_of_bonding": 3, "is_polar": false, "nearest_neighbours_Å": {"Pd–Sn": 2.78, "Ba–Sn": 3.52}, "neighbours": {"Ba": "6 Sn at 3.52 Å [2 more Sn at 4.01 Å]", "Pd": "6 Sn at 2.78 Å", "Sn": "3 Pd at 2.78 Å, 3 Sn at 3.14 Å and 3 Ba at 3.52 Å [1 more Ba at 4.01 Å]"}, "lowest_mixture_of_other_formulas": [{"formula": "BaPdSn3", "space_group": "I4mm", "share_of_atoms": 0.417, "formation_energy_eV_per_atom": -0.674, "structure_is_from": "the Materials Project"}, {"formula": "BaPd2Sn2", "space_group": "P2_1/m", "share_of_atoms": 0.417, "formation_energy_eV_per_atom": -0.752, "structure_is_from": "OQMD"}, {"formula": "BaSn", "space_group": "Cmcm", "share_of_atoms": 0.167, "formation_energy_eV_per_atom": -0.846, "structure_is_from": "the Materials Project"}], "energy_above_that_mixture_meV_per_atom": -2}, "notes_on_the_results": {"notes": ["The crystal lies 11 meV per atom above another structure of this formula, one built by analogy with a form of CaPdSn₂, in space group Cmcm. That structure has a formation energy of −0.748 eV per atom and 27.9 Å³ per atom, and is listed with 8 atoms in its primitive cell. On its own mesh of k-points, that structure's gap is zero in r²SCAN.", "No moments survive from a start with parallel spins."]}, "run_times": {"relaxation_and_ground_state": ["The learned potential PET-MAD, first guess at the structure, which DFT may not use (4 atoms): 15 s on 4 vCPUs (AMD EPYC).", "r²SCAN single point, 3 runs (4 atoms): from 7 s (320 k-points, light settings) to 10 s (320 k-points, spin-polarised, light settings) on 4 vCPUs (Intel Xeon), summing to 25 s.", "r²SCAN relaxation (4 atoms, 320 k-points, 4 steps): 12 s on 4 vCPUs (Intel Xeon).", "r²SCAN relaxation (4 atoms, 2,048 k-points, 6 steps): 8 s on 16 vCPUs (AMD EPYC).", "r²SCAN single point with band energies (4 atoms, 392 k-points, bands at 208 k-points): 15 s on 4 vCPUs (Intel Xeon).", "r²SCAN single point with density of states (4 atoms, 1,323 k-points): 12 s on 4 vCPUs (AMD EPYC).", "r²SCAN+SOC single point with density of states (4 atoms, 1,323 k-points): 15 s on 16 vCPUs (AMD EPYC).", "Together these used 11 vCPU-minutes."]}}